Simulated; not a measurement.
{"formula": "As2TeSe2", "space_group": "R-3m", "property": "spin–orbit splittings at the band edges", "method": {"name": "r²SCAN with spin–orbit coupling", "program": "dft", "known_error": "In our tests on 11 semiconductors with no atom heavier than tellurium, r²SCAN's split-off energies were typically 5% under the measured ones (in Carrier and Wei, arXiv:cond-mat/0403409), while its gaps are usually too narrow, and its spin splittings have had only one test against measurement (Sakano et al., arXiv:1205.3005)."}, "notes": ["The bands, and so the gap, were made self-consistent with spin–orbit coupling, with no atom moved.", "The crystal has an inversion, which with time reversal keeps every level twofold, so no band's spins are split.", "Coordinates of k are in the reciprocal axes of the conventional cell."], "caution": "The crystal's structure or ground state is in some doubt; see the notes after the results.", "values": {"r²SCAN_gap_without_the_coupling_eV": 0.35, "r²SCAN_gap_with_the_coupling_eV": 0.3, "valence_top_at": "near k = (0, 0.1, 1.19)", "conduction_bottom_at": "near k = (0, 0.1, 1.19)", "valence_spin_splitting_meV": 0, "valence_spin_splitting_coefficient_α_eV_Å": 0, "conduction_spin_splitting_meV": 0, "conduction_spin_splitting_coefficient_α_eV_Å": 0}, "measured": ["Measured on As2Se2Te (amorphous): optical gap 1.01 eV (optical absorption edge).", "Measured on As2Se2Te (amorphous): optical gap 1.0 eV (298 K, photon energy where absorption coefficient is about 8 cm-1, optical transmission)."], "structure": {"cell": {"a": 3.872, "c": 28.462}, "sites": [["As", "6c", 0, 0, 0.4009], ["Te", "3a", 0, 0, 0], ["Se", "6c", 0, 0, 0.2161]], "relaxed_in": "r²SCAN+rVV10", "starting_structure": "a calculated one from the Alexandria database"}, "ground_state": {"method": "r²SCAN+rVV10", "program": "dft", "energy_above_hull_meV_per_atom": 72, "magnetic_order": "none"}, "notes_on_the_results": {"notes": ["Without the coupling, neither edge is a threefold level that lies clear of the other bands, so no split-off energy is given.", "The remaining notes are on the crystal's structure and ground state.", "Another structure of this formula, one built by analogy with a form of Sb₂TeSe₂, in space group R3m, lies 51 meV per atom below the crystal.", "In r²SCAN+rVV10, a gap as narrow as this crystal's is often half the real one, or less."]}, "run_times": {"this_property": ["r²SCAN single point, 2 runs (5 atoms): 7 s (100 k-points) and 11 s (432 k-points) on 4 vCPUs (AMD EPYC).", "r²SCAN single point with band energies, 4 runs (5 atoms, 242 k-points): from 9 s (bands at 58 k-points) to 14 s (bands at 106 k-points) on 4 vCPUs (AMD EPYC), summing to 41 s.", "r²SCAN+SOC single point with band energies (5 atoms, 121 k-points, with a search for the band edges over many further k-points): 8 s on 16 vCPUs (AMD EPYC).", "Together these used 6.1 vCPU-minutes."]}}